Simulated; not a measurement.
{"material": "amorphous Al₆₅Y₃₅ oxide", "family": "amorphous high-κ oxides", "design": {"base": "Al", "second": "Y", "second_percent": 35, "third": null, "third_percent": 0, "fourth": null, "fourth_percent": 0, "nitrogen": 0}, "nominal_atomic_percent": {"Al": 26.0, "O": 60.0, "Y": 14.0}, "method": "One cell of this glass, which learned potentials quenched from the melt and DFT then relaxed. One cell's values scatter about the glass's. Springs kept the hot anions from pairing. So fast a quench leaves more disorder than a real glass has, and the composition may really crystallise or unmix. VASP then calculated the cells in r²SCAN+rVV10 at one k-point, without spin. A cell counts as relaxed if no force is over 0.15 eV/Å. A learned potential proposes how the ions follow a strain or a field, and directions in which it slides are pinned. That can leave one cell's modulus a fifth too high. The moduli are Voigt's averages, an upper bound. Neighbours are counted within 1.32 times the cation's usual distance to its three nearest anions, and their means are over the cations. The mean bond length averages each kind of bond's median. The formation energy is from the elements' crystals and molecules, whose runs had their own cutoff and k-meshes, with no correction. The electrons' responses are plain r²SCAN's. The spectrum is of independent electrons on a finer mesh, with the empty bands raised by HSE06's shift. Tauc's line is fitted where α is 30,000 to 200,000 per cm, and no gap is given where it ends well below the cells' lowest transitions. The index is at 633 nm, from ε∞ in a finite field, with that spectrum's dispersion.", "check_against_measurements": {"summary": "Against measurements on dense films and bulk glasses of oxides and oxynitrides, this method's mean error, and its root-mean-square error in a change, were: density 1% low and 5% (45 cases); Young's modulus 18% low and 21% (29 cases); index 1% high and 3% (34 cases); dielectric constant κ 3% low and 37% (76 cases); Tauc gap 13% low and 23% (31 cases, and 1 with no value). Over amorphous materials of all sorts, they were 1% high and 2% for 50 bond lengths, and 1% high and 13% for 53 coordination numbers. No formation energy or thermal conductivity was compared.", "properties": {"density": {"bar": "met", "least_change_taken_as_resolved": "12%"}, "Young's modulus": {"bar": "missed, with an error in a change of 21% (23% among films), against a bar of 11% and 64% for predicting no change", "least_change_taken_as_resolved": "26%"}, "refractive index": {"bar": "missed, with an error in a change of 4.1% among films, against a bar of 3.5% and 19% for predicting no change", "least_change_taken_as_resolved": "7%"}, "dielectric constant κ": {"bar": "missed, with an error in a change of 37% (45% among films), against a bar of 15% and 90% for predicting no change", "least_change_taken_as_resolved": "57%"}, "Tauc gap": {"bar": "missed, with an error in a change of 23%, against a bar of 9% and 39% for predicting no change", "least_change_taken_as_resolved": "26%"}, "mean bond length": {"bar": "missed, with an error in a change of 2.7% among films, against a bar of 2% and 22% for predicting no change", "least_change_taken_as_resolved": "4%"}, "mean coordination number": {"bar": "missed, with an error in a change of 13% (15% among films), against a bar of 10% and 69% for predicting no change", "least_change_taken_as_resolved": "17%"}}}, "atoms_in_the_cell": {"Al": 26, "O": 60, "Y": 14}, "density_g_per_cm3": 3.946, "youngs_modulus_gpa": 124.675, "mean_coordination": 5.15, "mean_bond_length_angstrom": 2.023, "formation_energy_ev_per_atom": -3.451, "bulk_modulus_gpa": 106.171, "shear_modulus_gpa": 47.794, "failures": [], "structure_from_the_learned_potential": {"cubic_cell_side_angstrom": 10.701, "positions_angstrom": {"Al": [[1.566, 3.682, 2.212], [2.239, 2.204, 10.033], [6.237, 3.196, 1.005], [8.936, 4.403, 1.938], [1.402, 7.466, 10.594], [10.604, 0.175, 9.0], [0.128, 3.342, 8.15], [2.977, 3.919, 6.837], [7.707, 9.905, 10.191], [0.495, 0.866, 3.67], [2.103, 5.068, 10.274], [3.892, 5.062, 1.6], [5.219, 4.803, 9.39], [5.911, 10.645, 1.821], [8.247, 4.651, 7.72], [3.067, 10.54, 9.155], [2.61, 6.92, 6.012], [4.059, 7.525, 8.979], [9.872, 10.151, 6.028], [5.761, 0.255, 4.959], [7.416, 5.412, 4.455], [8.09, 1.926, 6.097], [9.481, 5.639, 10.058], [7.128, 7.069, 8.998], [6.809, 9.962, 7.182], [1.214, 8.874, 7.93]], "O": [[10.377, 9.723, 7.646], [10.111, 1.741, 8.413], [8.066, 3.003, 1.133], [9.673, 8.554, 2.279], [10.017, 4.494, 7.02], [3.977, 2.694, 6.021], [0.434, 6.022, 10.286], [9.287, 4.023, 9.322], [7.484, 8.189, 10.369], [5.399, 0.337, 6.783], [5.703, 5.224, 4.916], [0.866, 8.826, 9.659], [9.361, 2.338, 4.997], [1.639, 10.509, 2.784], [5.596, 2.043, 2.186], [7.992, 4.167, 3.431], [0.542, 0.239, 5.308], [9.405, 10.602, 10.246], [6.87, 8.226, 7.682], [10.538, 3.987, 2.517], [1.459, 0.562, 9.855], [1.612, 8.134, 1.492], [6.02, 8.858, 2.174], [1.465, 3.652, 9.351], [9.788, 0.633, 2.688], [1.469, 2.349, 3.786], [8.265, 0.15, 6.294], [1.925, 2.395, 1.025], [7.928, 5.735, 6.123], [2.399, 5.19, 5.82], [2.612, 7.796, 4.462], [1.212, 7.475, 6.958], [4.221, 4.223, 8.032], [6.121, 3.169, 9.928], [2.677, 6.675, 9.652], [2.363, 10.158, 7.556], [3.373, 3.762, 2.83], [3.933, 9.138, 9.535], [7.142, 0.371, 0.668], [6.726, 5.307, 8.414], [4.261, 6.765, 1.863], [3.995, 7.272, 7.153], [5.409, 6.658, 9.774], [6.794, 0.146, 3.426], [9.628, 8.644, 5.154], [7.308, 6.918, 3.613], [10.506, 6.017, 4.648], [1.474, 2.88, 6.874], [8.866, 6.513, 8.637], [4.196, 10.499, 1.404], [7.176, 0.108, 8.744], [5.727, 4.71, 1.68], [6.613, 1.991, 5.084], [3.834, 4.458, 10.566], [8.558, 5.718, 0.852], [7.633, 2.881, 7.505], [6.343, 9.228, 5.38], [2.027, 5.193, 1.37], [3.661, 1.512, 9.179], [4.105, 0.488, 4.339]], "Y": [[5.887, 7.157, 6.027], [0.235, 3.923, 5.015], [2.583, 0.943, 5.938], [6.444, 6.897, 1.381], [5.057, 3.394, 4.189], [0.51, 7.646, 3.513], [3.602, 8.642, 2.534], [3.282, 1.368, 2.433], [8.237, 2.039, 9.731], [8.084, 1.875, 3.119], [0.156, 9.954, 1.189], [5.371, 2.238, 7.876], [7.934, 8.954, 3.577], [9.81, 6.853, 6.541]]}}, "structure_relaxed_by_dft": {"cubic_cell_side_angstrom": 10.694, "positions_angstrom": {"Al": [[1.551, 3.673, 2.214], [2.238, 2.206, 10.019], [6.233, 3.184, 0.999], [8.912, 4.408, 1.937], [1.402, 7.462, 10.604], [10.6, 0.167, 8.998], [0.134, 3.336, 8.14], [2.99, 3.903, 6.808], [7.697, 9.904, 10.178], [0.485, 0.871, 3.699], [2.099, 5.067, 10.268], [3.885, 5.059, 1.607], [5.219, 4.789, 9.381], [5.889, 10.666, 1.811], [8.251, 4.644, 7.712], [3.061, 10.524, 9.168], [2.604, 6.905, 6.017], [4.063, 7.514, 8.968], [9.869, 10.151, 6.038], [5.753, 0.251, 4.948], [7.423, 5.43, 4.454], [8.095, 1.927, 6.089], [9.474, 5.638, 10.048], [7.126, 7.059, 8.99], [6.8, 9.949, 7.173], [1.2, 8.838, 7.937]], "O": [[10.361, 9.697, 7.653], [10.113, 1.728, 8.394], [8.061, 2.998, 1.132], [9.673, 8.529, 2.254], [10.023, 4.496, 7.013], [3.982, 2.682, 5.977], [0.432, 6.021, 10.297], [9.301, 4.017, 9.312], [7.467, 8.189, 10.355], [5.376, 0.323, 6.769], [5.7, 5.254, 4.896], [0.859, 8.822, 9.666], [9.367, 2.339, 4.986], [1.627, 10.503, 2.814], [5.59, 2.028, 2.177], [7.959, 4.17, 3.426], [0.554, 0.257, 5.341], [9.396, 10.6, 10.246], [6.864, 8.21, 7.66], [10.513, 3.987, 2.504], [1.455, 0.564, 9.856], [1.621, 8.145, 1.5], [6.002, 8.873, 2.177], [1.463, 3.656, 9.343], [9.763, 0.587, 2.731], [1.448, 2.362, 3.764], [8.259, 0.153, 6.287], [1.912, 2.389, 1.018], [7.912, 5.715, 6.131], [2.394, 5.18, 5.805], [2.62, 7.795, 4.478], [1.2, 7.443, 6.955], [4.238, 4.212, 8.003], [6.106, 3.143, 9.921], [2.671, 6.679, 9.645], [2.348, 10.122, 7.574], [3.37, 3.757, 2.831], [3.96, 9.131, 9.515], [7.129, 0.377, 0.659], [6.753, 5.286, 8.459], [4.259, 6.76, 1.903], [3.988, 7.262, 7.149], [5.4, 6.648, 9.764], [6.779, 0.159, 3.417], [9.636, 8.655, 5.14], [7.321, 6.937, 3.613], [10.484, 6.019, 4.634], [1.489, 2.871, 6.873], [8.872, 6.517, 8.625], [4.172, 10.511, 1.381], [7.173, 0.113, 8.725], [5.719, 4.696, 1.685], [6.608, 1.985, 5.086], [3.832, 4.466, 10.555], [8.525, 5.709, 0.838], [7.636, 2.883, 7.492], [6.355, 9.234, 5.367], [2.026, 5.186, 1.375], [3.645, 1.51, 9.14], [4.093, 0.43, 4.321]], "Y": [[5.864, 7.18, 5.987], [0.251, 3.93, 5.018], [2.621, 0.902, 5.954], [6.429, 6.904, 1.391], [5.087, 3.42, 4.159], [0.515, 7.657, 3.518], [3.603, 8.662, 2.549], [3.269, 1.375, 2.449], [8.238, 2.038, 9.718], [8.081, 1.87, 3.116], [0.166, 9.955, 1.195], [5.373, 2.225, 7.862], [7.949, 8.98, 3.554], [9.784, 6.857, 6.528]]}}, "run_times": ["melt and quench on the learned potential PET-MAD-S 1.6 (with VASP's single points, to correct its pressure), 5 runs (100 atoms): 6,286 to 7,058 s each on 4 vCPUs (AMD EPYC).", "r²SCAN+rVV10 relaxation in VASP, 6 runs (100 atoms): 210 to 749 s each on 16 vCPUs (AMD EPYC, Intel Xeon).", "r²SCAN response to a field in VASP, 4 runs (100 atoms): 878 to 1,642 s each on 16 vCPUs (AMD EPYC, Intel Xeon).", "r²SCAN+rVV10 force constants in VASP, 4 runs (100 atoms): 420 to 761 s each on 16 vCPUs (AMD EPYC, Intel Xeon).", "r²SCAN+rVV10 elastic constants in VASP, 6 runs (100 atoms): 852 to 1,061 s each on 16 vCPUs (AMD EPYC).", "HSE06 levels in VASP, 4 runs (100 atoms): 126 to 232 s each on 16 vCPUs (AMD EPYC, Intel Xeon).", "r²SCAN optical spectrum in VASP, 4 runs (100 atoms): 682 to 845 s each on 16 vCPUs (AMD EPYC).", "melt and quench on the learned potential PET-MAD-S 1.6 (100 atoms): 8,279 s on 4 vCPUs (AMD EPYC)."]}